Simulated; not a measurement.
{"formula": "MnGe2F6", "space_group": "C2/c", "property": "magnetocrystalline anisotropy and orbital moments", "method": {"name": "r²SCAN with spin–orbit coupling, in the projected form, by second variation", "program": "dft", "known_error": "On insulators with first-row d³ or high-spin d⁵ ions in our tests, it missed the measured anisotropy by up to 0.35 meV per magnetic atom. On eight of those in the DFT code, second variation missed by up to 0.13 meV, which was half of that crystal's measured value, and gave the wrong sign for one with a tiny anisotropy. r²SCAN has no unique form for spins that can tilt. On 60 random magnets with small cells, in the DFT code but with older PAW data and coarser k-meshes, the spin–orbit part in its multicollinear form, which we trust less, differed from the projected form's by a median of 21%, and had the other sign for 6. In the projected form, second variation came within 10% of self-consistent runs for 56 of the 58 of those that had both."}, "notes": ["Spin–orbit coupling is added to the collinear state by second variation. In r²SCAN the spin moments within atomic spheres are Mn ±4.23 μB. This calculation leaves out the U, so its moments and gap differ from the ground state's. Without spin–orbit coupling, and on a rough k-mesh, the gap is about 3.7 eV.", "The anisotropy is for 0 K, and includes the dipolar energy. We haven't tested the orbital moments against measurements.", "The remaining notes are on the crystal's structure and ground state.", "In our tests on five chlorides and bromides, the gap in r²SCAN with a U was up to 1.5 eV too narrow. We have tested no fluoride, whose gap may be several eV too narrow.", "r²SCAN+U+rVV10 can choose the wrong magnetic order, or give one to a crystal that really has none."], "caution": "Some of these results are doubtful; see the notes after them.", "structure": {"cell": {"a": 10.604, "b": 8.839, "c": 8.256, "beta": 133.3}, "sites": [["Mn", "4e", 0, -0.0613, 0.25], ["Ge", "8f", 0.1833, 0.4144, 0.2997], ["F", "8f", 0.1113, 0.1303, 0.6283], ["F", "8f", 0.1904, 0.1217, 0.3971], ["F", "8f", 0.2673, 0.3886, 0.9139]], "relaxed_in": "r²SCAN+U+rVV10 (U = 1.7 eV on Mn)", "starting_structure": "a calculated one from the Alexandria database"}, "values": {"anisotropy_constant_MJ_per_m3": 0.059, "anisotropy_energy_meV_per_magnetic_atom": 0.051, "easy_axis": "[1 0 0.93]", "hard_axis": "[−0.06 0 1]", "direction_is_clear_of_the_known_error": false, "orbital_moments_μB": {"spins along [1 0 0.93]": {"Mn": 0.001}, "spins along b": {"Mn": 0.002}}}, "ground_state": {"method": "r²SCAN+U+rVV10", "program": "dft", "energy_above_hull_meV_per_atom": 113, "magnetic_order": "antiferromagnetic"}, "notes_on_the_results": {"notes": ["In the calculated order, spins are opposed in all of the Mn–Mn pairs at 4.27 Å and in all at 5.12 Å. The real crystal's pattern can be another.", "The easiest direction comes out as [1 0 0.93]. Spins along b cost 0.051 meV per magnetic atom more, and along [−0.06 0 1], the hardest, 0.064. The barrier between the first two is K = 0.059 MJ/m³. In our tests on insulators semilocal functionals have missed by as much as this K, so which direction is easiest is in some doubt.", "In meV per magnetic atom, the energy along b less that along [1 0 0.93] is made of +0.042 from spin–orbit coupling in second variation and +0.010 from the dipolar fields between the atoms (without a sample's shape). Half the change in each element's spin–orbit energy is Mn +0.047, Ge +0.004, F −0.009. That splits what two elements cause together equally between them, and would add up to the first part if second order were exact.", "Orbital moments are means over a site's atoms, projected on orthogonalised (Löwdin) atomic orbitals, in second variation, and positive where parallel to the atom's spin.", "The dipolar part is summed over the spin density of the run without spin–orbit coupling. It leaves out each atom's field on itself, taking an atom to be all the points that lie nearest to it. With touching spheres as the atoms, it would be −0.009 meV per magnetic atom, in place of +0.010.", "In its projected form, r²SCAN sees the spin density only along the direction that is being tested, so a tilt of the spins away from that direction has no exchange field.", "The finest k-mesh has 288 points, with a smearing of 0.05 eV. The directions are compared by their free energies at that smearing. The PAW data and the cutoff, of 627 eV, are the defaults of the DFT code.", "The remaining notes are on the crystal's structure and ground state.", "The crystal's relaxation moved far from the starting structure.", "Started from a learned potential's guess instead, DFT relaxes the crystal into another form, with space group C2/c and 17.07 Å³ per atom, which is 22 meV per atom lower.", "Another structure of this formula, one built by analogy with a form of MnGe₂O₆, in space group P2_1/c, lies 56 meV per atom below the crystal."]}, "run_times": {"this_property": ["r²SCAN single point (18 atoms, 36 k-points, spin-polarised): 27 s on 4 vCPUs (Intel Xeon).", "NumPy and SciPy, dipolar sum over the spin density: 13 s on 4 vCPUs (Intel Xeon).", "r²SCAN single point with force-theorem magnetic anisotropy, continued from the converged state (18 atoms, 36 k-points, 288-point k-mesh for the non-self-consistent bands, spin-polarised): 3.3 min on 4 vCPUs (Intel Xeon).", "Together these used 16 vCPU-minutes."]}}